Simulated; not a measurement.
{"formula": "CaTa2O6", "space_group": "C2/m", "property": "Seebeck coefficient against doping and temperature", "of": {"carriers": "holes"}, "method": {"name": "Boltzmann equation at a constant relaxation time, on r²SCAN's bands with spin–orbit coupling", "program": "The DFT code and BoltzTraP2 26.3.1", "known_error": "In our only tests with gaps over 1 eV in r²SCAN, on three oxides and TiCoSb, whose gaps reach 2.2 eV, it fell short of all 14 measured coefficients, typically by a third."}, "notes": ["BoltzTraP2 interpolated the bands from 353 k-points that symmetry leaves distinct, and misses further points near the edges by about 1 meV.", "Each mass is that of one parabolic band with as many holes and the same conductivity or Seebeck coefficient.", "While one sign of carrier conducts, the coefficient depends on how the relaxation time changes with energy, and not on its length. The second set of values has scattering in proportion to the density of states, which in doped crystals missed measurements by more, nearly always falling short, and sometimes had the wrong sign.", "Doping only moves the Fermi level in the static crystal's bands, which is crude at 10²¹ per cm³. Phonon drag and polarons are left out, and whether the crystal can be so doped or so heated isn't calculated.", "The remaining notes are on the crystal's structure and ground state.", "In a wide-gap oxide of Ti, V, Nb, Ta, Mo or W, the gap in r²SCAN is typically 0 to 15% below the measured edge of absorption, by our tests."], "caution": "Some of these results are doubtful; see the notes after them.", "values": {"net_doping_per_cm3": [1e+18, 1e+19, 1e+20, 1e+21], "seebeck_coefficient_microvolt_per_K": {"300 K": [638, 441, 252, 117], "600 K": [774, 576, 380, 202], "900 K": [840, 641, 444, 252]}, "seebeck_coefficient_with_scattering_by_density_of_states_microvolt_per_K": {"300 K": [562, 364, 175, 22], "600 K": [672, 474, 278, 97], "900 K": [745, 547, 349, 160]}, "seebeck_coefficient_by_axis_microvolt_per_K": {"best conducting": {"300 K": [636, 438, 249, 115], "600 K": [771, 573, 378, 200], "900 K": [836, 637, 440, 248]}, "second": {"300 K": [644, 446, 257, 119], "600 K": [771, 573, 377, 196], "900 K": [831, 632, 435, 242]}, "third": {"300 K": [644, 447, 260, 144], "600 K": [836, 639, 444, 272], "900 K": [931, 733, 535, 345]}}, "conductivity_over_relaxation_time_1e18_per_ohm_m_s": {"300 K": [0.015, 0.15, 1.5, 12], "600 K": [0.01, 0.1, 0.98, 8.5], "900 K": [0.0069, 0.069, 0.68, 6.3]}, "conductivity_over_relaxation_time_by_axis_1e18_per_ohm_m_s": {"best conducting": {"300 K": [0.031, 0.3, 2.9, 23], "600 K": [0.019, 0.19, 1.9, 16], "900 K": [0.013, 0.13, 1.3, 12]}, "second": {"300 K": [0.014, 0.14, 1.4, 12], "600 K": [0.0095, 0.095, 0.93, 8.1], "900 K": [0.0064, 0.064, 0.63, 5.8]}, "third": {"300 K": [0.0014, 0.014, 0.14, 1.1], "600 K": [0.0012, 0.012, 0.12, 1.1], "900 K": [0.0012, 0.012, 0.12, 1.2]}}, "fermi_level_below_the_valence_band_top_eV": {"300 K": [-0.13, -0.07, 0.0, 0.09], "600 K": [-0.33, -0.21, -0.09, 0.04], "900 K": [-0.57, -0.39, -0.21, -0.03]}, "conductivity_mass_in_electron_masses": {"300 K": [1.8, 1.8, 1.9, 2.4], "600 K": [2.8, 2.8, 2.9, 3.3], "900 K": [4.1, 4.1, 4.1, 4.5]}, "seebeck_mass_in_electron_masses": {"300 K": [3.1, 3.1, 3.2, 4.4], "600 K": [4.4, 4.4, 4.5, 4.9], "900 K": [4.9, 4.9, 4.9, 5.0]}, "highest_power_factor_over_relaxation_time_1e10_W_per_m_K2_s": {"300 K": 16, "600 K": 35, "900 K": 40}, "doping_at_that_power_factor_per_cm3": {"300 K": 1e+21, "600 K": 1e+21, "900 K": 1e+21}, "seebeck_coefficient_at_that_power_factor_microvolt_per_K": {"300 K": 117, "600 K": 202, "900 K": 252}, "gap_of_these_bands_eV": 4.74}, "structure": {"cell": {"a": 9.976, "b": 3.817, "c": 7.241, "beta": 116.1}, "sites": [["Ca", "2a", 0, 0, 0], ["Ta", "4i", 0.1785, 0, 0.626], ["O", "4i", 0.0158, 0, 0.6862], ["O", "4i", 0.2995, 0, 0.4336], ["O", "4i", 0.3369, 0, 0.8786]], "relaxed_in": "r²SCAN", "starting_structure": "a calculated one from the Alexandria database"}, "ground_state": {"method": "r²SCAN", "program": "dft", "energy_above_hull_meV_per_atom": 46, "magnetic_order": "none"}, "notes_on_the_results": {"notes": ["The bands have a gap of 4.74 eV, against a gap of 4.75 eV without spin–orbit coupling.", "Within 0.3 eV of their top, the valence bands have maxima at the zone-boundary point k = (1, 0, 0) (one valley) and at a point near k = (1, 0.26, 0) (2 valleys, 0.19 eV lower). Here k is in the reciprocal axes of the conventional cell. Valleys with a barrier of under 15 meV between them count as one.", "The values without an axis are for grains of all orientations side by side. In so low a symmetry the axes are the conductivity's principal ones, which are found anew at each doping and temperature. It can conduct under 5% as well along the third as it does at best, so the coefficient there is of little use.", "The highest power factor is sought among the dopings of 10¹⁷ to 10²¹ per cm³ that give the coefficient the carriers' own sign, and leave the Fermi level within 0.5 eV of the gap. At 300, 600 and 900 K it is still rising at one of those limits.", "The remaining notes are on the crystal's structure and ground state.", "The crystal lies 46 meV per atom above another structure of this formula, a measured one (COD 9012587) in space group Pnma."]}, "run_times": {"this_property": ["r²SCAN+SOC single point with band energies, 2 runs (9 atoms, 72 k-points): 15 s (bands at 104 k-points) and 27 s (bands at 281 k-points) on 16 vCPUs (AMD EPYC).", "BoltzTraP2, band interpolation and Boltzmann transport (9 atoms, 11 bands, 353 irreducible k-points): 6 s on 4 vCPUs (AMD EPYC).", "BoltzTraP2, band interpolation and search for valleys (9 atoms, 11 bands, 353 irreducible k-points): 3 s on 4 vCPUs (AMD EPYC).", "Together these used 12 vCPU-minutes."]}}